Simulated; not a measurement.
{"formula": "LaPd5Ag2", "space_group": "I4/mmm", "property": "Bader charges", "method": {"name": "r²SCAN, with Bader's analysis of the density", "program": "our DFT code", "known_error": "In our tests on over 100 crystals, our DFT code's and VASP's mean charges of an element differed by 0.01 e in the median, and by about 0.3 e at most, in perchlorates, where our DFT code's match a calculation with all the electrons."}, "notes": ["Sites are numbered by element in the order of the structure's list, and are given only where an element's atoms differ by 0.05 e or more.", "A Bader charge is not an oxidation state: in a salt it's usually smaller, and in an alloy it also counts how the atoms share the space.", "Our own script averages the atoms' charges, and gives any maximum of the density on a bond between two like atoms of a non-metal or metalloid to those atoms.", "Electrons between the atoms, as in an electride, count as an atom's unless the density has a maximum there."], "structure": {"cell": {"a": 4.218, "c": 15.573}, "sites": [["La", "2a", 0, 0, 0], ["Pd", "2b", 0, 0, 0.5], ["Pd", "8g", 0, 0.5, 0.1308], ["Ag", "4e", 0, 0, 0.2513]], "relaxed_in": "r²SCAN", "starting_structure": "a calculated one from the Alexandria database"}, "values": {"mean_charges_e": {"La": 1.47, "Pd": -0.34, "Ag": 0.1}, "charges_of_unlike_sites_e": {"Pd1": -0.43, "Pd2": -0.31}, "mean_basin_volumes_Å3": {"La": 17.8, "Pd": 17.7, "Ag": 16.1}}, "ground_state": {"method": "r²SCAN", "program": "our DFT code", "energy_above_hull_meV_per_atom": 19, "magnetic_order": "none"}, "run_times": {"this_property": ["Our DFT code, r²SCAN single point with Bader charges (8 atoms, 800 k-points): 25 s on 4 vCPUs (AMD EPYC)."]}}